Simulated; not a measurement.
{"formula": "Sr5Ga2Sb", "space_group": "I4/mcm", "property": "Mössbauer parameters", "of": {"nucleus": "121Sb"}, "method": {"name": "r²SCAN", "program": "dft", "known_error": "In our tests its isomer shifts missed 16 measured ones by 0.5 mm/s on average, and its quadrupole couplings missed 83 measured ones of various elements, three of them Sb's, by 10% in the median."}, "notes": ["The parameters are for atoms at rest. Velocities are for the γ ray of 37.13 keV. The coupling is eQVzz, for the ground level's tabulated quadrupole moment Q of −543 mb (Stone, IAEA, INDC(NDS)-0833, 2021).", "The hyperfine field rests on the calculated magnetic order, leaves out its orbital and dipolar parts, and isn't given as a value. At Sb in Pd₂MnSb it was 15% too large (Phys. Rev. C 13, OSTI 7362589).", "The isomer shift is against InSb, from the density at the nucleus by a straight line that is fitted to the measured shifts of 16 sites. In our tests that line put InSb itself at +0.47 mm/s, and not at zero. How well it ranks similar crystals hasn't been tested.", "Spin–orbit coupling is left out, which can move the gradients at and beside Sb. In our tests it moved some heavy elements' by next to nothing, and Bi's in Bi₂Se₃ by over half.", "The gradients are those of the magnetic state, whose order, uneven filling of the orbitals or slight distortion can give a site a gradient or an asymmetry that the structure's symmetry forbids."], "caution": "The crystal's structure or ground state is in some doubt; see the notes after the results.", "values": {"sites": {"Sb": {"isomer_shift_mm_per_s": 1.22, "quadrupole_coupling_mm_per_s": -1.33, "Vzz_1e21_V_per_m2": 3.03, "asymmetry": 0, "Vzz_axis": "along c (towards a neighbouring Sr)", "contact_hyperfine_field_T": null}}}, "structure": {"cell": {"a": 8.505, "c": 15.508}, "sites": [["Sr", "4c", 0, 0, 0], ["Sr", "16l", 0.1751, 0.6751, 0.1405], ["Ga", "8h", 0.3926, 0.8926, 0], ["Sb", "4a", 0, 0, 0.25]], "relaxed_in": "r²SCAN", "starting_structure": "a calculated one from the Alexandria database"}, "ground_state": {"method": "r²SCAN", "program": "dft", "energy_above_hull_meV_per_atom": 3, "magnetic_order": "ferromagnetic", "kind_of_order_is_decided_in_this_method": false}, "notes_on_the_results": {"notes": ["At Sb the calculation gives a contact hyperfine field of +14.3 T, counted as positive along the crystal's net spin moment.", "By Löwdin's projections, Sb's valence shell holds 1.50 s and 3.99 p electrons, of which the p orbital along the axis of Vzz holds 1.31 electrons, and the two across it 1.34 each on average. These counts move charge from anions to cations, so they compare only between sites with like neighbours, and to about 0.03 electron. In our tests an imbalance of under 0.2 electron followed the gradient poorly. In a few test crystals an s electron was worth about −19 mm/s of shift, and a p electron +1.", "The remaining notes are on the crystal's structure and ground state.", "The magnetic order is undecided, since the lowest states are too close to rank with confidence. DFT often gives a metal weak moments that the real one lacks, so this one's may not be real."]}, "run_times": {"this_property": ["r²SCAN single point with electric field gradients, 2 runs (16 atoms, spin-polarised): 54 s (200 k-points) and 78 s (392 k-points) on 16 vCPUs (AMD EPYC).", "r²SCAN single point (16 atoms, 200 k-points, spin-polarised): 65 s on 16 vCPUs (AMD EPYC).", "Together these used 53 vCPU-minutes."]}}